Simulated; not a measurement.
{"title": "The residual resistivity of MoSi2 (C11b) with Si on sites of Mo, 12.2 for each 100 of all its sites, which is 37% of its Mo sites", "composition, at.%": {"Mo": 21.2, "Si": 78.8}, "the perfect crystal": "MoSi2 (C11b), I4/mmm (139)", "series": ["The residual resistivity of MoSi2 (C11b) with Si on sites of Mo", "The residual resistivity of MoSi2 (C11b) with defects, about 12 for each 100 of all the crystal's sites", "The residual resistivity of silicides with Si on sites of the other element, about 12 for each 100 of all the crystal's sites"], "method": "The Kubo–Greenwood formula, summed by our own script on the levels and velocities of plane-wave PAW DFT in VASP 6.6.1, in r²SCAN, PBEsol and LDA, all on structures that PBEsol relaxed at 400 eV on 2×2×2 k-points. Each method has one self-consistent run on each cell, on 8 other inequivalent k-points, at 400 eV, with a Gaussian smearing of 0.1 eV and the PBE PAW datasets Si and Mo. The runs have no spin, and no moments were tried. A periodic cell conducts perfectly by itself, so each one's conductivity, as a mean over directions, was summed with an added scattering rate η of 0.1 to 0.5 eV (a Lorentzian's half width), and fitted to 1/(ρ + aη) + cη. The result is the cells' mean ρ, and the extrapolation is our own. The atoms are at rest, so it leaves out phonons, as well as grain boundaries, surfaces, spin–orbit coupling and localisation beyond the cell.", "structures found by": "Three supercells of different shapes each had 63 Mo and 126 Si sites. In each, 23 random Mo atoms were replaced by Si. Each cell was shaken and relaxed on the learned potential PET-MAD, and PBEsol then relaxed its atoms and its cell. The disorder is frozen in, and wasn't annealed. We didn't calculate whether the crystal would hold so much, or would hold it in this form, so a real film may instead have other defects, clusters or a second phase.", "our tests": "We compared about 680 of our results with about 3 defects for each 100 sites, in PBEsol, with the dilute limit by another method and program, which they needn't match exactly. In hosts with ample carriers, about 530 defects with no spin gave a median of 0.99 times that limit, with four fifths between 0.78 and 1.22 times, and all between 0.3 and 2.5. Another 70 weak scatterers, whose limit is under 5 µΩ·cm, gave 0.8 to 2.3 times, and 34 that were run with spin 0.2 to 1.9. In semimetals and other hosts with few carriers, 46 gave 0.1 to 3.3 times. That leaves out the cases that we call unresolved and ten whose guests lay in another place, and no larger amount was compared. The functionals share these errors, so their spread is no bound on them.", "lab check": "This method narrowly passed its lab check on crystals. r²SCAN (or PBEsol, for three with moments) was off by a factor of 1.32 on average, where our limit for passing is 1.35, against the measured residual resistivities of 21 crystals with 2 to 26% of vacancies or solutes. It gave 0.6 to 1.3 times the measured value, but 3.5 times for one nitride whose perfect crystal is unstable. It put in the right order all ten pairs that differ only in amount, and whose measured values differ by over 20%. None had interstitials or exchanged atoms, and none was of NiAl, TiN, Ru, Mo, Rh or Ir.", "doubts": ["Some of these results are doubtful; see the notes after them."], "results": {"r²SCAN": {"the residual resistivity, in µΩ·cm": 213, "the same from each cell alone, µΩ·cm": [261, 191, 188], "the same from η of 0.2 to 0.6 eV, µΩ·cm": 210, "the same for the perfect crystal, which should give zero, µΩ·cm": 3.7, "states at the Fermi level, per eV and atom": 0.3, "the perfect crystal's states there": 0.068}, "PBEsol": {"the residual resistivity, in µΩ·cm": 199, "the same from each cell alone, µΩ·cm": [238, 181, 177], "the same from η of 0.2 to 0.6 eV, µΩ·cm": 195, "the same for the perfect crystal, which should give zero, µΩ·cm": 3.2, "states at the Fermi level, per eV and atom": 0.33, "the perfect crystal's states there": 0.081}, "LDA": {"the residual resistivity, in µΩ·cm": 198, "the same from each cell alone, µΩ·cm": [237, 180, 176], "the same from η of 0.2 to 0.6 eV, µΩ·cm": 194, "the same for the perfect crystal, which should give zero, µΩ·cm": 3.1, "states at the Fermi level, per eV and atom": 0.33, "the perfect crystal's states there": 0.082}}, "the methods' range, as % of their mean": 7, "the resistivity over the number of defects for each 100 of all the sites, µΩ·cm": {"r²SCAN": 18, "PBEsol": 16, "LDA": 16}, "each element's rough share of the states at the Fermi level within the atoms' spheres, in r²SCAN, %": {"Mo": 56, "Si": 44}, "the relaxed cells, in PBEsol": {"density, g/cm³": 5.05, "the perfect crystal's density, g/cm³": 6.35, "swelling over the perfect crystal with as many sites, % by volume (unsure by 0.5 points or more)": 5.3, "the largest principal strain of any cell against the perfect crystal, at equal volumes, % (unsure by up to 2 points)": 2.5, "rms move of the atoms from their sites, Å": 0.36, "shortest and typical distance from an atom of the first element to the nearest of the second, Å": {"Mo–Mo": [3.07, 3.18], "Mo–Si": [2.46, 2.55], "Si–Si": [2.3, 2.47]}}, "the first cell": {"vectors, Å": [[-11.379, 4.833, 3.836], [6.674, 9.868, 7.919], [1.592, 8.26, -11.861]], "atoms, Å": [["Si", 5.96, 9.8, 7.83], ["Si", 1.22, 8.01, -8.7], ["Si", 1.98, 8.92, -6.62], ["Si", -3.21, 3.32, 2.63], ["Si", -1.57, 11.72, -6.55], ["Si", 0.49, 4.97, -4.03], ["Si", -1.58, 4.93, -1.41], ["Si", -1.6, 4.91, 1.28], ["Si", -0.26, 6.46, -7.47], ["Si", 0.12, 7.01, -5.18], ["Si", -0.07, 6.79, -2.66], ["Si", 0.0, 3.38, 2.64], ["Si", 1.74, 11.59, -6.68], ["Si", -8.58, 9.86, -0.15], ["Si", 1.68, 4.95, -1.35], ["Si", 1.65, 4.96, 1.27], ["Si", -6.16, 12.74, -5.55], ["Si", -6.29, 13.06, -2.55], ["Si", -6.51, 6.48, 2.53], ["Si", -4.87, 14.71, -6.7], ["Si", -4.76, 8.0, -1.44], ["Si", -4.79, 7.95, 1.31], ["Si", -3.71, 10.56, -7.53], ["Si", -3.32, 9.88, -5.24], ["Si", -3.32, 9.82, -2.61], ["Si", -3.58, 12.8, -5.51], ["Si", -3.45, 12.91, -2.49], ["Si", -3.33, 6.35, 2.61], ["Si", -2.64, 7.17, 4.78], ["Si", -1.65, 8.25, -1.3], ["Si", -1.57, 8.18, 1.17], ["Si", -0.15, 9.96, -5.28], ["Si", -0.12, 10.0, -2.59], ["Si", 0.15, 13.04, -5.13], ["Si", 0.07, 13.3, -2.53], ["Si", -0.02, 6.5, 2.58], ["Si", -0.09, 6.54, 5.21], ["Si", 1.54, 8.14, -1.35], ["Si", 1.49, 8.07, 1.29], ["Si", -7.56, 14.36, -4.34], ["Si", 3.53, 10.09, -5.13], ["Si", 3.44, 10.01, -2.45], ["Si", 3.26, 13.66, -5.31], ["Si", 3.42, 13.62, -2.69], ["Si", 3.23, 6.62, 2.6], ["Si", 3.15, 6.69, 5.17], ["Si", -8.24, 11.84, -1.43], ["Si", -8.1, 11.71, 1.23], ["Si", -8.09, 8.2, 6.42], ["Si", -6.66, 16.37, -2.92], ["Si", -6.13, 9.46, -0.03], ["Si", -6.48, 9.77, 2.56], ["Si", -6.53, 9.8, 5.15], ["Si", -5.0, 11.39, -1.23], ["Si", -4.85, 11.49, 1.28], ["Si", -5.05, 8.18, 6.52], ["Si", -3.41, 16.42, -2.75], ["Si", -3.43, 9.65, 2.57], ["Si", -3.41, 9.64, 5.24], ["Si", -1.73, 11.37, -1.27], ["Si", -1.71, 11.25, 1.42], ["Si", -1.11, 8.62, 3.58], ["Si", -0.77, 15.75, -4.78], ["Si", 0.65, 17.25, -3.53], ["Si", 0.84, 10.21, -0.2], ["Si", 0.31, 10.09, 2.25], ["Si", -0.03, 10.32, 5.02], ["Si", 1.67, 11.28, -4.1], ["Si", 1.93, 11.9, -1.66], ["Si", 1.93, 11.94, 1.18], ["Si", 0.94, 8.49, 6.37], ["Si", 3.45, 16.18, -2.69], ["Si", 3.25, 9.44, 0.1], ["Si", 3.34, 9.84, 2.58], ["Si", 3.21, 9.89, 5.08], ["Si", 4.56, 12.03, -4.09], ["Si", 4.93, 11.36, -1.07], ["Si", 5.03, 11.46, 1.34], ["Si", 4.73, 8.22, 6.48], ["Si", 6.81, 16.3, -2.4], ["Si", -6.37, 13.04, 2.59], ["Si", -6.37, 13.0, 5.19], ["Si", -4.77, 14.82, -1.32], ["Si", -4.78, 14.75, 1.28], ["Si", -4.99, 17.91, -1.53], ["Si", -4.8, 17.3, 1.26], ["Si", -4.87, 11.42, 6.47], ["Si", -4.95, 11.43, 8.97], ["Si", -3.19, 13.06, 2.59], ["Si", -3.11, 13.01, 5.22], ["Si", -2.3, 14.19, -4.02], ["Si", -1.75, 14.67, -1.56], ["Si", -1.69, 14.74, 1.2], ["Si", -1.18, 17.03, -1.8], ["Si", -1.34, 17.99, 1.63], ["Si", -2.12, 11.17, 3.92], ["Si", -1.42, 11.31, 6.84], ["Si", -0.77, 19.5, -2.25], ["Si", -0.35, 12.86, 0.11], ["Si", 0.19, 13.21, 2.59], ["Si", 0.24, 13.17, 5.16], ["Si", 1.83, 14.97, -1.22], ["Si", 2.05, 14.8, 1.35], ["Si", 1.6, 19.27, -2.73], ["Si", 2.82, 18.49, -0.88], ["Si", 1.99, 17.55, 1.31], ["Si", 1.86, 11.65, 6.48], ["Si", 2.56, 11.18, 8.93], ["Si", 3.61, 13.24, 2.74], ["Si", 3.49, 13.21, 5.2], ["Si", 5.42, 14.78, -3.86], ["Si", 5.43, 14.6, -1.31], ["Si", 5.16, 14.58, 1.49], ["Si", 2.8, 9.37, 7.45], ["Si", -1.32, 8.29, -9.21], ["Si", -1.62, 8.41, -6.64], ["Si", 4.98, 11.62, 6.57], ["Si", -1.52, 1.79, 1.3], ["Si", 6.66, 12.89, 2.66], ["Si", -0.03, 3.1, -2.66], ["Si", -4.79, 14.57, 6.54], ["Si", -4.78, 14.58, 9.13], ["Si", -2.92, 17.66, -0.2], ["Si", -3.13, 16.15, 2.58], ["Si", -3.2, 16.09, 5.31], ["Si", -3.12, 13.27, 10.57], ["Si", -8.54, 12.5, -6.64], ["Si", -1.45, 14.59, 6.52], ["Si", -8.15, 4.79, 1.17], ["Si", 0.17, 15.88, 0.23], ["Si", 0.21, 16.39, 2.74], ["Si", 0.26, 16.32, 5.22], ["Si", -6.53, 3.43, 2.47], ["Si", -6.13, 10.75, -7.44], ["Si", -4.83, 4.87, -1.4], ["Si", -4.87, 4.84, 1.21], ["Si", -2.98, 6.46, -5.18], ["Si", -3.12, 6.47, -2.71], ["Si", -3.18, 20.0, -0.49], ["Si", -2.3, 20.13, 2.02], ["Si", -9.66, 9.85, -3.59], ["Si", -9.79, 6.45, 2.58], ["Si", -9.74, 6.64, 5.11], ["Si", -1.78, 17.53, 4.07], ["Si", -8.21, 7.86, -1.4], ["Si", -8.22, 7.89, 1.21], ["Si", 0.21, 18.34, -0.21], ["Si", -6.45, 9.87, -5.2], ["Si", -6.6, 9.76, -2.72], ["Mo", -3.18, 3.35, -0.06], ["Mo", 0.05, 3.36, -0.04], ["Mo", -8.1, 4.94, 3.82], ["Mo", -6.48, 6.48, -0.11], ["Mo", -4.8, 8.14, -4.03], ["Mo", -4.92, 4.81, 3.81], ["Mo", -3.23, 6.5, -0.03], ["Mo", -1.66, 8.34, -3.95], ["Mo", 0.01, 10.11, -7.86], ["Mo", -0.03, 13.18, -7.92], ["Mo", -0.01, 6.51, -0.06], ["Mo", 1.62, 8.6, -3.87], ["Mo", 1.59, 4.98, 3.91], ["Mo", 3.26, 6.63, -0.02], ["Mo", -7.93, 11.69, -3.93], ["Mo", -8.09, 8.16, 3.81], ["Mo", -4.87, 11.44, -3.86], ["Mo", -4.94, 8.1, 3.88], ["Mo", -3.3, 9.77, 0.02], ["Mo", -1.76, 11.53, -3.93], ["Mo", 1.62, 8.22, 3.8], ["Mo", 4.88, 8.25, 3.93], ["Mo", -6.44, 13.19, 0.01], ["Mo", -4.94, 14.69, -4.07], ["Mo", -6.59, 9.85, 7.8], ["Mo", -4.92, 11.39, 3.86], ["Mo", -3.26, 13.1, -0.02], ["Mo", -3.39, 9.8, 7.75], ["Mo", 1.53, 14.94, -3.97], ["Mo", 1.8, 11.58, 3.78], ["Mo", 3.56, 13.31, -0.08], ["Mo", 4.99, 11.42, 3.97], ["Mo", -4.67, 17.72, 3.92], ["Mo", -4.73, 14.59, 3.95], ["Mo", -3.17, 13.02, 7.81], ["Mo", -1.44, 14.68, 3.91], ["Mo", 0.23, 13.18, 7.78], ["Mo", 1.89, 14.78, 3.91], ["Mo", 3.86, 16.37, -0.05], ["Mo", -3.13, 16.14, 7.86]]}, "notes_on_the_results": {"doubts": ["The perfect crystal has few or slow carriers, which so few k-points sample poorly, so with few or weak defects the value may be off severalfold.", "In the relaxation up to 16% of a cell's atoms on sites moved by over 0.6 Å, so the lattice has partly rebuilt itself, and the name says only how it began."]}, "run_times": ["relaxations with the learned potential PET-MAD, and not DFT, 4 runs (189 atoms): 90 to 279 s each on 4 vCPUs (AMD EPYC).", "PBEsol relaxation, in VASP, 6 runs (189 atoms): 218 to 2,658 s each on 32 vCPUs (AMD EPYC, Intel Xeon).", "r²SCAN single point with optical matrix elements, in VASP, 6 runs (189 atoms): 730 to 1,738 s each on 32 vCPUs (AMD EPYC, Intel Xeon).", "PBEsol single point with optical matrix elements, in VASP, 6 runs (189 atoms): 649 to 1,106 s each on 32 vCPUs (AMD EPYC, Intel Xeon).", "LDA single point with optical matrix elements, in VASP, 6 runs (189 atoms): 568 to 1,080 s each on 32 vCPUs (AMD EPYC, Intel Xeon)."]}